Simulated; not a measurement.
{"formula": "Ba5Al5Ge", "space_group": "P-6m2", "property": "optical response and colour of a metal", "method": {"name": "r²SCAN", "program": "dft", "known_error": "In our tests on 21 metals, its reflectance near 633 nm missed the measured one by 4 percentage points in the median, but by 19 to 28 in copper, TiN and AuAl₂, and in an earlier test by 38 in VN."}, "notes": ["The spectrum is that of independent particles, without local fields or spin–orbit coupling. The free electrons' damping isn't calculated, but taken as 0.1 eV. The transitions between bands are smeared by 0.1 eV, and their lifetimes, which would smooth peaks and dips, are left out.", "A reflectance is a flat surface's at normal incidence, and the colour is that of its mirror reflection in daylight. They and ε are means over polarisations. The film is free-standing and has that mean ε, and the sunlight is AM1.5G. The sphere is far smaller than the wavelength, and a value for a range is a mean over photon energy. The dip is the lowest clear local minimum from 390 to 750 nm, and its place is only rough.", "The lowest plasmon is taken as the first energy at which ε₁ rises through zero with an ε₂ under 2, or under 5 if that zero is sharp. The strongest peak of energy loss can lie far higher. Over 8 eV ε₁ often grazes zero, so the plasmon can be many eV wide, and another zero could have counted. Its energy hasn't been tested against measurement."], "values": {"unscreened_plasma_energy_of_free_electrons_eV": 2.18, "least_unscreened_plasma_energy_over_polarisations_eV": 1.95, "polarisation_of_plasmon_and_onset": "across c", "lowest_plasmon_eV": 9.74, "interband_onset_eV": null, "reflectance_percent": {"450 nm": 49, "550 nm": 50, "633 nm": 51, "650 nm": 51}, "permittivity_at_633_nm": {"ε1": 2.6, "ε2": 20}, "dip_in_reflectance": {"wavelength_nm": 510, "reflectance_percent": 46}, "interband_ε2": {"0.5 eV": 19, "0.75 eV": 18, "1 eV": 29, "1.25 eV": 26, "1.5 eV": 19, "2 eV": 20, "3 eV": 15, "5 eV": 4.1}, "colour_CIELAB": {"L*": 76, "a*": 4, "b*": 1, "C*": 4}, "sunlight_absorbed_by_an_opaque_piece_percent": 49, "daylight_through_a_10_nm_film_percent": 27, "width_of_hyperbolic_range_eV": 0.0, "absorption_of_a_small_sphere_in_water_um2_per_um3": {"400 to 700 nm": 15, "700 to 1350 nm": 4.9}, "mean_interband_ε2_from_800_to_2500_nm": 23}, "structure": {"cell": {"a": 5.995, "c": 11.132}, "sites": [["Ba", "1a", 0, 0, 0], ["Ba", "2h", "1/3", "2/3", 0.3211], ["Ba", "2i", "2/3", "1/3", 0.1985], ["Al", "2g", 0, 0, 0.3234], ["Al", "3k", 0.8224, 0.1776, 0.5], ["Ge", "1c", "1/3", "2/3", 0]], "relaxed_in": "r²SCAN", "starting_structure": "a calculated one from the Alexandria database"}, "ground_state": {"method": "r²SCAN", "program": "dft", "energy_above_hull_meV_per_atom": 7, "magnetic_order": "none"}, "notes_on_the_results": {"notes": ["The free electrons' plasma energy is 2.18 eV (2.3 across c and 2.0 along c). The plasmon is given for light polarised across c, where the crystal conducts best. That polarisation's ε₁ first rises through zero at 0.35 eV, but with an ε₂ of 33 that is too damped to count as a plasmon. The lowest zero that is sharp, or has little loss, is the plasmon at 9.74 eV.", "Up to 8 eV, the mean ε₂ of the transitions between bands has a local peak of 29 at 1.1 eV. For light polarised across c, the ε₂ of the transitions between bands is already over 1 at 0.3 eV, the lowest energy that is looked at, so no onset is given. A clear window, in which it stays under 1 just above the plasmon, is looked for only where the plasmon lies under 5 eV.", "At 633 nm, depending on the polarisation, it reflects 55% across c and 45% along c, a contrast of 9 points by the unrounded values.", "The absorption of a small sphere of it in water has no strong, clear peak between 0.5 and 5 eV, but rises to 126 μm² per μm³ by 5 eV. The sphere's plasmon needs ε₁ near −3.5 and a small ε₂.", "From 2.00 eV to 2.38 eV, ε₁ is negative for one polarisation and positive for another. But to count as hyperbolic it has to be larger in size than ε₂ in both, and no such range is 0.05 eV wide. Within that stretch it comes nearest at 2.20 eV, where ε is −2.0 + 17i across c and 2.0 + 16i along c."]}, "run_times": {"this_property": ["r²SCAN single point with independent-particle optics (11 atoms, 256 k-points, 158 bands, k·p interpolation between the k-points): 2.5 min on 4 vCPUs (AMD EPYC)."]}}